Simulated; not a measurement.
{"property": "segregation of a dopant, solute or vacancy to a planar fault", "host": "Au", "host_structure": "fcc", "fault": "coherent twin boundary on (1 1 1)", "guest": "Sb on a site of Au", "series": ["Guests on sites of Au at the coherent twin boundary on (1 1 1) in fcc Au"], "definition": "A segregation energy is that of the cell with the guest at a site, less that with it at the reference, 7.2 Å from the fault's middle. A negative one means that the fault binds the guest.", "method": "r²SCAN in VASP 6.6.1, with plane waves and PAW, in a fixed periodic cell of 168 sites, in which the faults lie 17 Å apart and the guest 10.1 Å from its images. The learned potential PET-MAD, which knows no charge, relaxed 12 starts, with the guest or its neighbours pushed off each site. r²SCAN relaxed every atom, from each ideal site, with no shake to break a start's symmetry. It took the PAW files Au and Sb_GW, and our own optimiser moved the atoms. Any Bader charges are critic2's, on VASP's grid, and any moments are within the PAW spheres. The plane waves had a cutoff of 350 eV, with Gaussian smearing of 0.2 eV, and energies are taken to zero width. It was relaxed on 4×4×1 k-points, and its energy is on 6×6×2. Each final structure was run with and without spin, on the coarser mesh, and the lower state kept. PBEsol and RPBE repeated the main sites as single points on r²SCAN's structures, at 350 and 350 eV. The structures were scaled by 0.989 for PBEsol and 1.017 for RPBE, which brings the pure host to that functional's own volume. There is no spin–orbit coupling, and no vibration or temperature. Neighbours are listed out to 3.56 Å, or to 1.22 times the nearest one's distance if that is more. The clean fault's and the perfect crystal's values are from smaller cells, with their own meshes and cutoffs.", "known_errors": "No segregation energy has been checked directly. The changes that they imply in an intrinsic fault's energy missed their check against four measured alloys of Cu and Ag, with 5 to 10% of solute: all fell, as measured, but the median error was 75% (8 mJ/m²), and the three of Cu fell too far. Wider or longer cells, or denser k-meshes, moved the energies of ten substitutional solutes in nonmagnetic elemental metals by 0.005 eV (5%) on average, and at most by 0.02. Larger cells weren't tried in compounds. A search with three times the starts and no symmetry changed one of 13 cases drawn at random, none of them an interstitial, by over 0.01 eV. That was Ni in TiN, by 0.06, which can leave its site in several directions. A metal's expansion is an estimate, corrected by the finer mesh's stress and a guessed stiffness, and can differ by 0.05 Å from its relaxed structure's. Any checks and tests that are quoted were made in another program, our DFT code, on like cells. On six nonmagnetic solutes in metals, the two programs' segregation energies differed on average by 0.005 eV (6%) in r²SCAN, and 0.006 (9%) in PBEsol and RPBE.", "segregation_energy_on_the_site_nearest_the_fault's_middle_eV": {"r2SCAN": -0.054, "PBEsol": -0.071, "RPBE": -0.043}, "agreement": "The methods agree on the sign. They span 0.028, or 50% of their mean size.", "sites": [{"height_ang": 0.0, "segregation_energy_eV": {"r2SCAN": -0.054, "PBEsol": -0.071, "RPBE": -0.043}, "r2SCAN": {"without_the_guest": {"stacking": "hexagonal", "neighbours_ang": "6 Au at 2.918, 6 Au at 2.928"}, "neighbours_ang": "6 Au at 2.962, 6 Au at 2.974", "move_off_the_site_ang": 0.0, "bader_charge_e": 0.7, "segregation_on_the_coarser_mesh_eV": -0.058}}, {"height_ang": -2.39, "segregation_energy_eV": {"r2SCAN": -0.041, "PBEsol": -0.06, "RPBE": -0.032}, "r2SCAN": {"without_the_guest": {"stacking": "cubic", "neighbours_ang": "9 Au at 2.918, 3 Au at 2.928"}, "neighbours_ang": "6 Au at 2.953, 3 Au at 2.975, 3 Au at 2.981", "move_off_the_site_ang": 0.01, "bader_charge_e": 0.7, "segregation_on_the_coarser_mesh_eV": -0.033}}, {"height_ang": -4.78, "segregation_energy_eV": {"r2SCAN": -0.006}, "r2SCAN": {"without_the_guest": {"stacking": "cubic", "neighbours_ang": "12 Au at 2.918"}, "neighbours_ang": "6 Au at 2.955, 6 Au at 2.971", "move_off_the_site_ang": 0.0, "bader_charge_e": 0.7, "segregation_on_the_coarser_mesh_eV": -0.005}}, {"height_ang": -7.16, "role": "the reference", "stands_at_eV": 0.0, "r2SCAN": {"without_the_guest": {"stacking": "cubic", "neighbours_ang": "12 Au at 2.918"}, "neighbours_ang": "6 Au at 2.953, 6 Au at 2.975", "move_off_the_site_ang": 0.0, "bader_charge_e": 0.7}}], "change_in_the_fault's_energy_for_each_percent_of_those_sites_mJ_per_m2": {"about": "It's an estimate for dilute guests spread at random, with no segregation. One part sums the energies on the 3 atomic planes of Au nearest the fault, and is uncertain by about 0.4, from the reference alone. The other is from the clean fault's energies in our DFT code under biaxial strains of ±2%, as each per cent changes the lattice by +0.137%, taken as alike along all axes.", "r2SCAN": -1.9, "its_parts": {"from_the_sites": -3.0, "from_the_lattice": 1.1}}, "relaxation_volume_at_the_reference_from_the_cell's_pressure_r2SCAN_ang3": 7.2, "clean_fault_r2SCAN": {"energy_mJ_per_m2": 14.7, "expansion_along_the_normal_ang": 0.02, "volume_for_each_site_ang3": 17.6}, "perfect_crystal_r2SCAN": {"space_group": "Fm-3m (225)", "unstrained_cell_to_which_the_indices_refer": {"a_ang": 4.127, "b_ang": 4.127, "c_ang": 4.127, "alpha": 90.0, "beta": 90.0, "gamma": 90.0}, "bulk_modulus_at_fixed_shape_and_sites_GPa": 155}, "structures_r2SCAN": {"about": "The atoms are those nearest the guest, in Å from it, with z along the fault's normal.", "cell_ang": [[8.754, -5.054, 0.0], [0.0, 10.108, 0.0], [0.0, 0.0, 33.417]], "at_a_height_of_0.0_ang": ["Sb 0.000 0.000 0.000", "Au 1.488 2.561 0.000", "Au 2.962 0.008 0.000", "Au -1.474 -2.569 0.000", "Au 1.474 -2.569 0.000", "Au -2.962 0.008 0.000", "Au -1.488 2.561 0.000", "Au 1.478 0.853 -2.437", "Au 1.478 0.853 2.437", "Au 0.000 -1.706 -2.437", "Au 0.000 -1.706 2.437", "Au -1.478 0.853 -2.437", "Au -1.478 0.853 2.437", "Au -2.914 -1.682 -2.406", "Au -2.914 -1.682 2.406", "Au 2.914 -1.682 -2.406", "Au 2.914 -1.682 2.406", "Au 0.000 3.364 -2.406", "Au 0.000 3.364 2.406", "Au -4.369 -2.522 0.000", "Au 0.000 5.045 0.000", "Au 4.369 -2.522 0.000", "Au 1.458 -4.223 -2.414", "Au 1.458 -4.223 2.414", "Au -2.929 3.374 -2.414", "Au -2.929 3.374 2.414", "Au -1.461 -0.843 -4.805", "Au -1.461 -0.843 4.805", "Au 1.461 -0.843 -4.805", "Au 1.461 -0.843 4.805"], "at_the_reference": ["Sb 0.000 0.000 0.000", "Au 1.477 2.557 -0.001", "Au 2.953 0.000 -0.001", "Au -1.477 -2.557 -0.001", "Au 1.477 -2.557 -0.001", "Au -2.953 0.000 -0.001", "Au -1.477 2.557 -0.001", "Au -1.479 -0.854 2.435", "Au 1.479 -0.854 2.435", "Au 0.000 1.708 2.435", "Au 1.478 0.853 -2.438", "Au 0.000 -1.707 -2.438", "Au -1.478 0.853 -2.438", "Au 2.917 1.684 2.402", "Au 0.000 -3.368 2.402", "Au -2.917 1.684 2.402", "Au -2.916 -1.684 -2.405", "Au 2.916 -1.684 -2.405", "Au 0.000 3.367 -2.405", "Au 4.377 2.527 -0.002", "Au 0.000 -5.054 -0.002", "Au -4.377 2.527 -0.002", "Au 2.927 -3.374 2.401", "Au -1.458 4.222 2.401", "Au 1.458 -4.221 -2.404", "Au -2.927 3.373 -2.404", "Au 1.460 0.843 4.802", "Au 0.000 -1.686 4.802", "Au -1.460 0.843 4.802", "Au -1.460 -0.843 -4.805"]}, "run_times": ["r²SCAN relaxation of the perfect crystal, in VASP (1 atoms): 424 s on 16 vCPUs (AMD EPYC).", "r²SCAN relaxation of a fault, with single points of it and of the perfect crystal, in VASP (14 atoms): 2,223 s on 32 vCPUs (AMD EPYC).", "a search of a guest's sites and forms on the learned potential PET-MAD (168 atoms): 54 s on 16 vCPUs (AMD EPYC).", "r²SCAN runs of the wide cell without a guest, in VASP, 2 runs (168 atoms): 5,305 to 20,557 s each on 32 vCPUs (AMD EPYC, Intel Xeon).", "r²SCAN relaxation and single point of a guest at one site, in VASP, 4 runs (168 atoms): 11,485 to 21,228 s each on 32 vCPUs (AMD EPYC).", "PBEsol search for the perfect crystal's volume, in VASP (1 atoms): 59 s on 16 vCPUs (Intel Xeon).", "PBEsol single points on r²SCAN's structures, in VASP, 3 runs (168 atoms): 5,285 to 6,728 s each on 32 vCPUs (AMD EPYC).", "RPBE search for the perfect crystal's volume, in VASP (1 atoms): 77 s on 16 vCPUs (Intel Xeon).", "RPBE single points on r²SCAN's structures, in VASP, 3 runs (168 atoms): 4,661 to 8,187 s each on 32 vCPUs (AMD EPYC, Intel Xeon)."]}